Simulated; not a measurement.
{"formula": "Sc5CuIn3", "space_group": "P6_3/mcm", "property": "electric field gradients and quadrupole couplings", "method": {"name": "r²SCAN", "program": "dft", "known_error": "In our tests on 74 crystals, 83 quadrupole couplings of various elements lay typically 10% from the measured ones, and within 25% four times in five, though small ones can be far off."}, "notes": ["The gradients are for atoms at rest. Vzz is the tensor's principal value of largest size. A coupling is the size of eQVzz/h, for the isotope's tabulated quadrupole moment Q (Stone, IAEA, INDC(NDS)-0833, 2021). A site's number counts its element's sites in the structure's order.", "Spin–orbit coupling is left out, which can move the gradients at and beside In. In our tests it moved some heavy elements' by next to nothing, and Bi's in Bi₂Se₃ by over half."], "caution": "Some of these results are doubtful; see the notes after them.", "values": {"sites": {"Sc1": {"Vzz_1e21_V_per_m2": -1.18, "asymmetry": 0.0, "isotope": "45Sc", "quadrupole_coupling_size_MHz": 6.28, "highest_NQR_line_MHz": 1.34}, "Sc2": {"Vzz_1e21_V_per_m2": 1.06, "asymmetry": 0.14, "isotope": "45Sc", "quadrupole_coupling_size_MHz": 5.64, "highest_NQR_line_MHz": 1.21}, "Cu": {"Vzz_1e21_V_per_m2": -1.56, "asymmetry": 0.0, "Vzz_axis": "along c", "isotope": "63Cu", "quadrupole_coupling_size_MHz": 8.3, "highest_NQR_line_MHz": 4.15}, "In": {"Vzz_1e21_V_per_m2": -11.1, "asymmetry": 0.91, "isotope": "115In", "quadrupole_coupling_size_MHz": 207, "highest_NQR_line_MHz": 32.1}}}, "structure": {"cell": {"a": 8.633, "c": 6.167}, "sites": [["Sc", "4d", "1/3", "2/3", 0], ["Sc", "6g", 0.2566, 0, 0.25], ["Cu", "2b", 0, 0, 0], ["In", "6g", 0.6079, 0, 0.25]], "relaxed_in": "r²SCAN", "starting_structure": "a calculated one from the Open Quantum Materials Database"}, "ground_state": {"method": "r²SCAN", "program": "dft", "energy_above_hull_meV_per_atom": 37, "magnetic_order": "none"}, "notes_on_the_results": {"notes": ["By Löwdin's projections, Cu's d orbitals hold 9.69 electrons, and dxy + dx²−y² − (dxz + dyz)/2 − dz² is 0.00, with z along the axis of Vzz. These counts move charge from anions to cations, so they compare only between sites with like neighbours, and to about 0.03 electron. A positive imbalance makes Vzz more positive, but uneven p orbitals, which aren't counted, often outweigh it.", "At Sc1, Sc2 and In, a coarser mesh of k-points may change the gradient by up to a quarter, or by 0.04 × 10²¹ V/m² where it is small.", "Where the asymmetry is near 1, Vzz's sign and axis say little."]}, "run_times": {"this_property": ["r²SCAN single point with electric field gradients, 2 runs (18 atoms): 12 s (288 k-points) and 21 s (704 k-points) on 16 vCPUs (AMD EPYC).", "r²SCAN single point (18 atoms, 288 k-points): 18 s on 16 vCPUs (AMD EPYC).", "Together these used 14 vCPU-minutes."]}}